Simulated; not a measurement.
{"formula": "HfPd6Zn5", "space_group": "Cmmm", "property": "orbital make-up of the electronic states", "method": {"name": "r²SCAN, with Löwdin's projections of the states", "program": "our DFT code", "known_error": "In our tests on 61 crystals, our DFT code and VASP agreed within 0.05 eV on a centre and 1 point on a share nine times in ten, but another choice of orbitals often changes a share by 10 to 60% of itself, and typically moves a centre by 0.1 eV, or by 0.3 for an early metal's d and 0.7 for a metal's p."}, "notes": ["Our DFT code projects the states on free atoms' orbitals, made orthogonal by Löwdin's method, and our own script averages over energy, so counts and shares are approximate.", "A shell's centre is the mean energy of the middle 80% of its filled states, over all its element's atoms, and its marks are the means around their 10% and 90% points. Its count includes its share of the bonds, so a formally empty shell has one too.", "In our tests against measurement (in arXiv:1505.05245 and arXiv:2007.11150), r²SCAN put the d states of Zn and Cd 1.6 to 3.2 eV too high.", "Energies are from the Fermi level, and states are counted down to −12 eV, or −17 for Hf 5d and Zn 3d. A shell may have gaps between its marks, so its centre is a mean and needn't be a level. Weight in a distant band can pull a mark far out, and the centre too.", "Densities of states are of both spins, and are converged to about 5%, except beside narrow peaks and in dips. Those at the Fermi level are averaged over about 0.1 eV, so beside a steep edge they take in its tail.", "These states are calculated without spin–orbit coupling, which would split Hf 5d."], "caution": "Some of these results are doubtful; see the notes after them.", "values": {"filled_shells": {"Hf 5d": {"electrons_per_atom": 3.0, "centre_eV": -3.49, "lower_mark_eV": -6.4, "upper_mark_eV": -0.5}, "Pd 4d": {"electrons_per_atom": 9.4, "centre_eV": -3.65, "lower_mark_eV": -5.6, "upper_mark_eV": -2.2}, "Zn 3d": {"electrons_per_atom": 10.0, "centre_eV": -7.61, "lower_mark_eV": -7.9, "upper_mark_eV": -6.8}}, "states_at_the_fermi_level_per_eV_per_atom": 0.25, "mean_states_per_eV_per_atom_in_ranges_from_the_fermi_level": {"−1.5 to 0 eV": 0.27, "−0.3 to 0 eV": 0.27, "0 to 0.3 eV": 0.3, "0 to 1.5 eV": 0.37}, "shares_at_the_fermi_level_percent": {"Pd 4d": 24, "Hf 5d": 20, "Zn 3d": 1, "the rest": 55}, "states_at_the_fermi_level_per_eV_per_atom_of_its_element": {"Hf 5d": 0.61, "Pd 4d": 0.12, "Zn 3d": 0.006}}, "structure": {"cell": {"a": 4.076, "b": 12.155, "c": 7.075}, "sites": [["Hf", "2a", 0, 0, 0], ["Pd", "4l", 0, 0.5, 0.2552], ["Pd", "8n", 0, 0.1686, 0.257], ["Zn", "2d", 0, 0, 0.5], ["Zn", "4i", 0, 0.3275, 0], ["Zn", "4j", 0, 0.337, 0.5]], "relaxed_in": "r²SCAN", "starting_structure": "a calculated one from the Alexandria database"}, "ground_state": {"method": "r²SCAN", "program": "our DFT code", "energy_above_hull_meV_per_atom": 16, "magnetic_order": "none"}, "notes_on_the_results": {"notes": ["Within 1.5 eV of the Fermi level the density of states, per eV and atom and averaged over about 0.1 eV, is highest (0.59) at +0.45 eV. It stays above half of that from +0.12 to +1.28 eV. Within 1.5 eV of the Fermi level it is lowest (0.24) at −0.90 eV.", "The rest of the states lies in shells that aren't named, such as most elements' outer s, or in no orbital, as between the atoms. At the Fermi level it is so large that the named shells are a poor description. Most metals' empty p shells aren't projected on, so their neighbours' counts and shares take in part of that weight."]}, "run_times": {"this_property": ["Our DFT code, r²SCAN single point with density of states (12 atoms, 405 k-points, 2,890-point k-mesh for the density of states): 58 s on 16 vCPUs (AMD EPYC)."]}}